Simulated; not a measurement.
{"step": "SiH2I* → SiHI* + H*", "face": "CsCl-type RuSi(110)", "about": "Part of a network of reactions for the thermal atomic layer deposition of RuSi on itself. The slab was cut from the crystal at rev-vdW-DF2's lattice (a = 2.931 Å), and is 6.3 Å thick, with its lowest 50% of atoms held and Ru and Si outermost. In rev-vdW-DF2 it had the lowest surface energy of 8 endings of 5 low-index faces that aren't polar, each in its smallest cell, at chemical potentials midway between those of the film's equilibria with its two neighbouring solids. In rev-vdW-DF2's tests of this slab with Cl, CO and an adatom, a finer k-mesh than the energies' moved an energy of adsorption by up to 0.03 eV (1.5%), a wider cell (where the site was the same) by 0.02 eV (1.1%), and more held layers by 0.04 eV (2.2%), where the percentages are of those energies' mean size. The film is taken to be this form of the crystal, though it may grow in another, or be amorphous.", "method": "Plane-wave PAW DFT in our DFT code. rev-vdW-DF2 made the structures and vibrations, from starts that learned potentials proposed, and r²SCAN+rVV10, optB88-vdW and RPBE are single points on those structures. optB88-vdW is close kin to rev-vdW-DF2, so their agreement shows little, and RPBE has no dispersion, so it binds large fragments too weakly. A star marks what is adsorbed. Each fragment is alone in its cell on a clean face, where a film that grows is crowded and rough. Energies are electronic, with no zero-point energy unless they say so. The slab is Ru32Si32, with its lowest 32 atoms held, in a cell of 0.97 nm² by 22.5 Å, with a dipole correction. Its k-mesh is 2×2 shifted for structures and 3×3 for energies, which are extrapolated from a Gaussian smearing of 0.2 eV. Each energy had a search for lower electronic states. rev-vdW-DF2's also tested for a magnet, and the other methods have spin only where it found one. Wavenumbers are with the slab held still, so by the reduced mass the stretch of a bond to one of its atoms is too low, by up to about half where that atom is much the lighter. Reactants and products are each at their lowest found, and apart, from runs that aren't among those timed here. Atoms count as bonded within 1.22 times the sum of their covalent radii plus 0.1 Å, and hollows of different stacking aren't told apart.", "search": "The learned potential PET-MAD began 18 scans and 40 guesses with the bonds half made, and refined the lowest, which it also tried at 24 other places. Another learned potential climbed from 32 copies of the lowest tops. DFT tried 4 of the lowest paths, and a lower one may exist. Moves between sites and conformers are taken to be faster than the step. One calculator jumped between all these structures, which is the likely cause of any warning on its trajectory's energy.", "known_errors": ["Against 15 barriers of small molecules on Ru, Rh, Ir and NiAl, derived from measurements (three are those of functionals that match molecular beams, one of them RPBE), the mean absolute error was 0.41 eV (46% of the mean size) in rev-vdW-DF2, 0.50 (55%) in r²SCAN+rVV10, 0.35 (39%) in optB88-vdW and 0.16 (18%) in RPBE. On average rev-vdW-DF2 put the 7 from the gas 0.56 eV (77%) too low, the 5 splittings on the surface 0.29 eV (31%) too low and the 3 recombinations 0.28 eV (22%) too high. In rev-vdW-DF2, 29 differences between them of over 0.2 eV (0.87 on average) were 58% off, and 86% had the right sign. So rev-vdW-DF2 missed our pass mark (0.2 eV and 25%, with differences under 50% off and 85% right in sign). RPBE met it. Trends between faces are barely tested. No measured case had a halogen, a precursor or a large ligand, or was on Mo or a silicide.", "A random 162 steps were searched again on PET-MAD alone, about three times as hard and from another seed. In rev-vdW-DF2 its top was over 0.1 eV lower (about 14% of a typical barrier) in 24, and that much higher in 11. Only 10 of the lower ones were converged saddles that lead to the products, and those were at most 0.5 eV lower.", "As a test of the program alone, VASP made r²SCAN+rVV10 single points on the same structures for 1099 steps of smaller fragments without spin. Its barriers differed from our DFT code's by a mean 0.004 eV (0.6% of their mean size), and by at most 0.03."], "outcome": "The top is a saddle that was converged on DFT's forces, with a negative curvature along its mode. DFT relaxations from its two sides gave the structures before and after it. Those could stop at 0.05 eV/Å, so either may be a shelf and no true minimum.", "top_above_the_reactants_eV": {"r²SCAN+rVV10": 0.8, "optB88-vdW": 0.88, "RPBE": 0.82}, "reaction_energy_eV": {"rev-vdW-DF2": 0.25, "r²SCAN+rVV10": 0.27, "optB88-vdW": 0.31, "RPBE": 0.17, "range": "0.14 eV, 56% of their mean size (0.06 eV without RPBE)", "signs": "agree"}, "rates": {"about": "By transition-state theory, at kT/h over the highest in free energy of the top and the two sides, with no tunnelling, diffusion or count of equivalent paths. Where two fragments meet, a constant is per site, and is to be multiplied by both coverages. The adsorbate's atoms vibrate harmonically on a rigid slab, with imaginary modes and those under 50 cm⁻¹ raised to that, which understates the entropy of what is loosely bound.", "°C": [200, 300, 400], "forward": {"rev-vdW-DF2_zero_point_change_to_the_top_eV": -0.07, "rev-vdW-DF2_prefactor_over_the_top_at_300_°C_per_s": "2.1e+12", "log10_rate_constant_per_s": {"rev-vdW-DF2": [4.6, 6.0, 7.0], "r²SCAN+rVV10": [4.5, 5.9, 6.9], "optB88-vdW": [3.6, 5.1, 6.2], "RPBE": [4.3, 5.7, 6.7], "range": [1.0, 0.9, 0.8], "range_without_RPBE": [1.0, 0.9, 0.8]}}, "backward": {"rev-vdW-DF2_zero_point_change_to_the_top_eV": -0.01, "rev-vdW-DF2_prefactor_over_the_top_at_300_°C_per_s": "2.1e+12", "log10_rate_constant_per_s": {"rev-vdW-DF2": [6.8, 7.7, 8.4], "r²SCAN+rVV10": [6.8, 7.8, 8.4], "optB88-vdW": [6.3, 7.4, 8.1], "RPBE": [5.6, 6.7, 7.6], "range": [1.2, 1.1, 0.8], "range_without_RPBE": [0.5, 0.4, 0.3]}}}, "in_rev-vdW-DF2": {"apart": {"SiH2I*": "Si to 1 Ru; I to 1 Ru", "H*": "H to 1 Ru", "SiHI*": "Si to 2 Ru and 1 Si"}, "along_the_path": {"before": {"eV_against_the_top_on_the_structures_mesh": -0.76, "parting_Si1–H3_Å": 1.5, "bonded": "Si to 1 Ru; I to 1 Ru"}, "top": {"eV_against_the_top_on_the_structures_mesh": 0.0, "parting_Si1–H3_Å": 1.73, "bonded": "Si to 2 Ru and 2 Si; H to 1 Ru; I to 1 Ru"}, "after": {"eV_against_the_top_on_the_structures_mesh": -0.16, "parting_Si1–H3_Å": 2.75, "bonded": "Si to 2 Ru and 2 Si; H to 1 Ru; I to 1 Ru"}}, "at_the_top": {"bonds_to_the_slab_Å": {"Si1–Ru(s)": [2.43, 3.02], "Si1–Si(s)": [2.61, 2.62], "H3–Ru(s)": [1.83], "I4–Ru(s)": [2.88]}, "own_bonds_Å": {"Si1–H2": 1.5, "Si1–H3": 1.73, "Si1–I4": 2.7}, "bader_charge_e": -0.02, "bader_charges_e": {"Si1": 1.31, "H2": -0.6, "H3": -0.45, "I4": -0.29}, "work_function_eV": {"clean": 5.14, "with_it": 4.81}, "d_band_centre_of_the_bonded_atoms_when_clean_eV": -1.33, "largest_move_of_a_slab_atom_Å": 0.27, "wavenumbers_cm-1": "39i 45 61 98 213 277 488 504 604 974 1242 2093", "structure_Å": "Si1 0.00 0.00 1.82; H2 -0.51 -0.57 3.11; H3 -1.33 1.10 1.70; I4 2.11 1.43 2.72; Si(s) 0.50 1.51 -0.24; Si(s) -1.33 -1.12 -0.14; Ru(s) 1.18 -0.95 -0.07; Ru(s) -2.00 1.36 0.01; Ru(s) 2.98 1.39 -0.03"}}, "run_times": ["a search for a fragment's poses with the learned potential PET-MAD (68 atoms): 140 s on 16 vCPUs (AMD EPYC).", "a search for a step's saddles with the learned potential PET-MAD (68 atoms): 680 s on 16 vCPUs (AMD EPYC).", "rev-vdW-DF2 search for a saddle and its ends in our DFT code, with the learned potential PET-MAD choosing the steps, 2 runs (68 atoms): 316 to 793 s each on 16 vCPUs (AMD EPYC).", "rev-vdW-DF2 relaxation of a slab in our DFT code (64 atoms): 22 s on 16 vCPUs (AMD EPYC).", "rev-vdW-DF2 single point on a slab in our DFT code, with a search for lower electronic states, 3 runs (64 to 68 atoms): 13 to 132 s each on 16 vCPUs (AMD EPYC).", "r²SCAN+rVV10 single point on a slab in our DFT code, with a search for lower electronic states, 2 runs (64 to 68 atoms): 57 to 135 s each on 16 vCPUs (AMD EPYC).", "optB88-vdW single point on a slab in our DFT code, with a search for lower electronic states, 2 runs (64 to 68 atoms): 25 to 95 s each on 16 vCPUs (AMD EPYC, Intel Xeon).", "RPBE single point on a slab in our DFT code, with a search for lower electronic states, 2 runs (64 to 68 atoms): 15 to 47 s each on 16 vCPUs (AMD EPYC, Intel Xeon).", "searches for saddles and their ends with a learned potential, and not DFT (68 atoms): 7 s on one shared H100.", "rev-vdW-DF2 force constants of an adsorbate by finite differences in our DFT code (68 atoms): 577 s on 16 vCPUs (Intel Xeon)."]}